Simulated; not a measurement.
{"material": "amorphous Hf₅₁Al₂₄Sr₁₆Ti₉ oxide", "family": "amorphous high-κ oxides", "design": {"base": "Hf", "second": "Al", "second_percent": 24, "third": "Sr", "third_percent": 16, "fourth": "Ti", "fourth_percent": 9, "nitrogen": 0}, "nominal_atomic_percent": {"Al": 8.82, "Hf": 18.75, "O": 63.24, "Sr": 5.88, "Ti": 3.31}, "method": "One cell of this glass, which learned potentials quenched from the melt and DFT then relaxed. One cell's values scatter about the glass's. Springs kept the hot anions from pairing. So fast a quench leaves more disorder than a real glass has, and the composition may really crystallise or unmix. VASP then calculated the cells in r²SCAN+rVV10 at one k-point, without spin. A cell counts as relaxed if no force is over 0.15 eV/Å. A learned potential proposes how the ions follow a strain or a field, and directions in which it slides are pinned. That can leave one cell's modulus a fifth too high. The moduli are Voigt's averages, an upper bound. Neighbours are counted within 1.32 times the cation's usual distance to its three nearest anions, and their means are over the cations. The mean bond length averages each kind of bond's median. The formation energy is from the elements' crystals and molecules, whose runs had their own cutoff and k-meshes, with no correction. The electrons' responses are plain r²SCAN's. The spectrum is of independent electrons on a finer mesh, with the empty bands raised by HSE06's shift. Tauc's line is fitted where α is 30,000 to 200,000 per cm, and no gap is given where it ends well below the cells' lowest transitions. The index is at 633 nm, from ε∞ in a finite field, with that spectrum's dispersion.", "check_against_measurements": {"summary": "Against measurements on dense films and bulk glasses of oxides and oxynitrides, this method's mean error, and its root-mean-square error in a change, were: density 1% low and 5% (45 cases); Young's modulus 18% low and 21% (29 cases); index 1% high and 3% (34 cases); dielectric constant κ 3% low and 37% (76 cases); Tauc gap 13% low and 23% (31 cases, and 1 with no value). Over amorphous materials of all sorts, they were 1% high and 2% for 50 bond lengths, and 1% high and 13% for 53 coordination numbers. No formation energy or thermal conductivity was compared.", "properties": {"density": {"bar": "met", "least_change_taken_as_resolved": "12%"}, "Young's modulus": {"bar": "missed, with an error in a change of 21% (23% among films), against a bar of 11% and 64% for predicting no change", "least_change_taken_as_resolved": "26%"}, "refractive index": {"bar": "missed, with an error in a change of 4.1% among films, against a bar of 3.5% and 19% for predicting no change", "least_change_taken_as_resolved": "7%"}, "dielectric constant κ": {"bar": "missed, with an error in a change of 37% (45% among films), against a bar of 15% and 90% for predicting no change", "least_change_taken_as_resolved": "57%"}, "Tauc gap": {"bar": "missed, with an error in a change of 23%, against a bar of 9% and 39% for predicting no change", "least_change_taken_as_resolved": "26%"}, "mean bond length": {"bar": "missed, with an error in a change of 2.7% among films, against a bar of 2% and 22% for predicting no change", "least_change_taken_as_resolved": "4%"}, "mean coordination number": {"bar": "missed, with an error in a change of 13% (15% among films), against a bar of 10% and 69% for predicting no change", "least_change_taken_as_resolved": "17%"}}}, "atoms_in_the_cell": {"Al": 10, "Hf": 19, "O": 65, "Sr": 6, "Ti": 3}, "density_g_per_cm3": 7.031, "youngs_modulus_gpa": 134.954, "mean_coordination": 6.079, "mean_bond_length_angstrom": 2.133, "formation_energy_ev_per_atom": -3.529, "static_dielectric_constant": 18.367, "refractive_index": 1.985, "tauc_gap_ev": 4.597, "bulk_modulus_gpa": 117.962, "shear_modulus_gpa": 51.536, "electronic_dielectric_constant": 3.834, "hse06_gap_between_levels_at_gamma_ev": 4.908, "failures": [], "structure_from_the_learned_potential": {"cubic_cell_side_angstrom": 10.869, "positions_angstrom": {"Al": [[1.132, 4.728, 10.852], [10.242, 2.792, 9.804], [2.122, 4.385, 2.831], [3.827, 10.643, 7.309], [4.092, 5.369, 1.48], [10.712, 8.709, 9.922], [8.096, 0.657, 2.302], [0.543, 7.311, 1.913], [1.289, 2.106, 1.782], [8.367, 7.243, 6.937]], "Hf": [[10.345, 9.027, 4.661], [5.113, 9.509, 1.884], [4.279, 6.935, 7.173], [8.206, 8.237, 2.035], [7.029, 1.562, 5.443], [1.487, 5.445, 7.871], [9.984, 5.017, 2.772], [2.975, 7.641, 10.236], [0.023, 10.38, 1.76], [6.763, 4.278, 8.293], [1.825, 1.795, 7.403], [0.893, 8.834, 7.474], [9.282, 5.754, 9.849], [7.257, 3.755, 0.717], [4.869, 2.175, 2.396], [6.453, 7.242, 10.289], [5.942, 8.727, 4.968], [10.321, 1.948, 4.573], [9.345, 0.666, 7.792]], "O": [[9.765, 7.1, 2.927], [4.457, 8.685, 3.528], [9.257, 9.805, 3.048], [6.911, 1.925, 1.593], [2.738, 1.3, 9.215], [1.176, 2.198, 5.535], [10.808, 5.177, 6.624], [2.803, 5.777, 6.304], [5.022, 5.216, 7.927], [4.338, 1.367, 0.413], [0.861, 8.88, 3.031], [0.122, 4.517, 9.331], [10.415, 8.664, 0.769], [9.549, 3.948, 4.49], [4.998, 7.842, 8.89], [8.904, 1.542, 9.472], [7.089, 9.189, 9.587], [8.446, 7.203, 0.241], [0.793, 2.874, 0.189], [6.292, 10.682, 4.963], [10.679, 7.182, 9.018], [1.062, 5.853, 3.164], [7.308, 7.833, 3.803], [2.548, 4.557, 1.083], [10.762, 5.758, 0.838], [2.446, 3.647, 7.802], [0.484, 3.439, 2.758], [3.737, 5.208, 3.24], [6.456, 3.145, 6.662], [4.901, 10.662, 8.691], [5.145, 6.817, 5.408], [5.262, 4.035, 1.376], [7.069, 10.16, 1.759], [10.242, 10.81, 5.591], [9.455, 0.715, 1.179], [9.101, 3.818, 10.83], [6.999, 5.293, 10.257], [9.851, 8.044, 6.369], [8.092, 5.704, 6.041], [2.032, 10.487, 7.317], [7.37, 0.209, 7.459], [7.915, 6.691, 8.545], [5.737, 2.644, 4.158], [0.082, 1.935, 8.294], [2.301, 5.677, 9.75], [3.716, 1.275, 6.397], [2.376, 7.506, 7.998], [8.776, 4.238, 8.21], [8.371, 1.436, 3.868], [0.566, 0.934, 3.143], [1.314, 8.759, 5.523], [2.119, 7.414, 1.1], [4.498, 9.151, 6.572], [10.201, 9.805, 8.571], [4.557, 6.462, 0.195], [2.838, 2.598, 2.744], [8.028, 4.826, 2.256], [1.572, 9.17, 9.77], [9.021, 2.204, 6.289], [6.277, 2.993, 9.699], [6.275, 7.852, 1.355], [1.711, 0.475, 0.957], [3.978, 9.414, 0.229], [4.456, 0.303, 2.804], [7.056, 8.404, 6.706]], "Sr": [[2.717, 7.204, 4.248], [4.107, 3.688, 5.88], [2.589, 0.11, 4.386], [6.788, 0.711, 10.237], [6.564, 5.331, 4.111], [3.854, 3.452, 9.864]], "Ti": [[3.122, 0.239, 10.585], [6.269, 9.526, 8.06], [9.291, 4.34, 6.386]]}}, "structure_relaxed_by_dft": {"cubic_cell_side_angstrom": 10.825, "positions_angstrom": {"Al": [[1.131, 4.696, 10.808], [10.205, 2.755, 9.777], [2.111, 4.351, 2.846], [3.797, 10.609, 7.283], [4.07, 5.351, 1.491], [10.618, 8.64, 9.88], [8.107, 0.611, 2.3], [0.548, 7.28, 1.906], [1.296, 2.083, 1.78], [8.316, 7.211, 6.915]], "Hf": [[10.286, 8.99, 4.637], [5.103, 9.456, 1.865], [4.25, 6.915, 7.139], [8.188, 8.206, 2.006], [7.01, 1.571, 5.411], [1.46, 5.443, 7.841], [9.93, 4.997, 2.737], [2.964, 7.615, 10.188], [0.066, 10.331, 1.722], [6.736, 4.287, 8.259], [1.819, 1.81, 7.369], [0.868, 8.808, 7.451], [9.247, 5.705, 9.813], [7.229, 3.719, 0.717], [4.868, 2.163, 2.385], [6.417, 7.195, 10.244], [5.928, 8.689, 4.942], [10.293, 1.966, 4.527], [9.301, 0.664, 7.742]], "O": [[9.731, 7.072, 2.927], [4.448, 8.644, 3.515], [9.218, 9.8, 3.014], [6.892, 1.89, 1.601], [2.736, 1.328, 9.173], [1.18, 2.22, 5.502], [10.747, 5.153, 6.588], [2.774, 5.774, 6.268], [4.979, 5.201, 7.914], [4.356, 1.377, 0.4], [0.856, 8.841, 3.013], [0.129, 4.477, 9.29], [10.361, 8.601, 0.779], [9.477, 3.946, 4.456], [4.948, 7.818, 8.869], [8.856, 1.533, 9.431], [7.048, 9.141, 9.556], [8.42, 7.187, 0.209], [0.804, 2.85, 0.193], [6.287, 10.64, 4.913], [10.625, 7.124, 8.946], [1.05, 5.811, 3.157], [7.322, 7.823, 3.808], [2.53, 4.538, 1.098], [10.726, 5.745, 0.822], [2.436, 3.656, 7.77], [0.461, 3.397, 2.764], [3.731, 5.172, 3.251], [6.45, 3.164, 6.621], [4.841, 10.611, 8.687], [5.135, 6.782, 5.386], [5.241, 4.014, 1.37], [7.052, 10.104, 1.721], [10.188, 10.773, 5.596], [9.459, 0.726, 1.162], [9.094, 3.789, 0.003], [6.996, 5.257, 10.229], [9.786, 8.015, 6.343], [8.035, 5.681, 6.032], [2.009, 10.463, 7.293], [7.312, 0.223, 7.427], [7.842, 6.638, 8.508], [5.725, 2.644, 4.143], [0.076, 1.917, 8.255], [2.278, 5.665, 9.722], [3.714, 1.285, 6.373], [2.359, 7.489, 7.968], [8.753, 4.214, 8.194], [8.355, 1.439, 3.844], [0.584, 0.906, 3.134], [1.297, 8.73, 5.5], [2.142, 7.382, 1.128], [4.469, 9.128, 6.538], [10.117, 9.753, 8.543], [4.541, 6.412, 0.187], [2.833, 2.584, 2.751], [7.974, 4.844, 2.23], [1.522, 9.106, 9.734], [8.989, 2.205, 6.255], [6.26, 2.98, 9.656], [6.255, 7.787, 1.372], [1.747, 0.473, 0.95], [3.968, 9.37, 0.221], [4.444, 0.293, 2.776], [7.004, 8.369, 6.699]], "Sr": [[2.699, 7.189, 4.218], [4.084, 3.694, 5.835], [2.599, 0.094, 4.374], [6.756, 0.703, 10.198], [6.536, 5.298, 4.088], [3.849, 3.478, 9.817]], "Ti": [[3.151, 0.253, 10.519], [6.231, 9.498, 8.035], [9.231, 4.311, 6.356]]}}, "run_times": ["melt and quench on the learned potential PET-MAD-S 1.6 (with VASP's single points, to correct its pressure), 6 runs (98 to 103 atoms): 4,542 to 9,160 s each on 4 vCPUs (AMD EPYC, Intel Xeon).", "r²SCAN+rVV10 relaxation in VASP, 6 runs (98 to 103 atoms): 300 to 885 s each on 16 vCPUs (AMD EPYC, Intel Xeon).", "r²SCAN response to a field in VASP, 4 runs (98 to 103 atoms): 699 to 2,618 s each on 16 vCPUs (AMD EPYC, Intel Xeon).", "r²SCAN+rVV10 force constants in VASP, 4 runs (98 to 103 atoms): 617 to 1,974 s each on 16 vCPUs (AMD EPYC, Intel Xeon).", "r²SCAN+rVV10 elastic constants in VASP, 6 runs (98 to 103 atoms): 736 to 2,396 s each on 16 vCPUs (AMD EPYC, Intel Xeon).", "HSE06 levels in VASP, 4 runs (98 to 103 atoms): 155 to 328 s each on 16 vCPUs (AMD EPYC, Intel Xeon).", "r²SCAN optical spectrum in VASP, 4 runs (98 to 103 atoms): 483 to 998 s each on 16 vCPUs (AMD EPYC, Intel Xeon)."]}